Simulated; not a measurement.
{"formula": "Ca3N2", "space_group": "R-3c", "property": "electric field gradients and quadrupole couplings", "method": {"name": "r²SCAN", "program": "dft", "known_error": "In our tests on 74 crystals, 83 quadrupole couplings of various elements lay typically 10% from the measured ones, and within 25% four times in five, though small ones can be far off."}, "notes": ["The gradients are for atoms at rest. Vzz is the tensor's principal value of largest size. A coupling is the size of eQVzz/h, for the isotope's tabulated quadrupole moment Q (Stone, IAEA, INDC(NDS)-0833, 2021).", "The remaining notes are on the crystal's structure and ground state.", "A real form can lie above another if it is made at high pressure or temperature. DFT can also misrank two forms, as r²SCAN puts rutile above anatase, and hcp Co above bcc.", "The gap in r²SCAN is typically 20 to 30% too narrow, by our tests."], "caution": "The crystal's structure or ground state is in some doubt; see the notes after the results.", "values": {"sites": {"Ca": {"Vzz_1e21_V_per_m2": 6.33, "asymmetry": 0.48, "isotope": "43Ca", "quadrupole_coupling_size_MHz": 6.24, "highest_NQR_line_MHz": 1.31}, "N": {"Vzz_1e21_V_per_m2": 0.98, "asymmetry": 0.0, "Vzz_axis": "along c", "isotope": "14N", "quadrupole_coupling_size_MHz": 0.485, "highest_NQR_line_MHz": 0.364}}}, "structure": {"cell": {"a": 6.162, "c": 16.507}, "sites": [["Ca", "18e", 0.2991, 0, 0.25], ["N", "12c", 0, 0, 0.1461]], "relaxed_in": "r²SCAN", "starting_structure": "a calculated one from the Materials Project"}, "ground_state": {"method": "r²SCAN", "program": "dft", "energy_above_hull_meV_per_atom": 17, "magnetic_order": "none"}, "notes_on_the_results": {"notes": ["By Löwdin's projections, N's p orbital along the axis of Vzz holds 1.42 electrons, and the two across it 1.46 each on average. These counts move charge from anions to cations, so they compare only between sites with like neighbours, and to about 0.03 electron. In our tests an imbalance of under 0.2 electron followed the gradient poorly.", "The remaining notes are on the crystal's structure and ground state.", "The crystal lies 17 meV per atom above another structure of this formula, one from the Materials Project in space group Ia-3."]}, "run_times": {"this_property": ["r²SCAN single point with electric field gradients (10 atoms, 6×6×6 k-mesh): 6 s on 4 vCPUs (AMD EPYC).", "r²SCAN single point (10 atoms, 6×6×6 k-mesh): 7 s on 4 vCPUs (AMD EPYC).", "Together these used 52 vCPU-seconds."]}}